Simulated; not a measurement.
{"fragment": "Ru(cyclo[CH2CHCHCHCHCH])(CO)3", "formula": "RuC9H7O3", "face": "Ru(10-11)", "about": "Part of a network of reactions for the thermal atomic layer deposition of Ru on itself. The slab was cut from the crystal at rev-vdW-DF2's lattice (a = 2.711, c = 4.276 Å), and is 6.5 Å thick, with its lowest 50% of atoms held. In rev-vdW-DF2 its surface energy is 10% above that of the lowest face that was tried, (0001). In rev-vdW-DF2's tests of this slab with Cl, CO and an adatom, a finer k-mesh than the energies' moved an energy of adsorption by up to 0.02 eV (1.0%), a wider cell (where the site was the same) by 0.008 eV (0.4%), and more held layers by 0.09 eV (4.8%), where the percentages are of those energies' mean size.", "method": "Plane-wave PAW DFT. rev-vdW-DF2 made the structures and vibrations, from starts that learned potentials proposed, and r²SCAN+rVV10, optB88-vdW and RPBE are single points on those structures. optB88-vdW is close kin to rev-vdW-DF2, so their agreement shows little, and RPBE has no dispersion, so it binds large fragments too weakly. A star marks what is adsorbed. Each fragment is alone in its cell on a clean face, where a film that grows is crowded and rough. Energies are electronic, with no zero-point energy unless they say so. The slab is Ru96, with its lowest 48 atoms held, in a cell of 1.59 nm² by 25 Å, with a dipole correction. Its k-mesh is 2×2 shifted for structures and 2×2 shifted for energies, which are extrapolated from a Gaussian smearing of 0.2 eV. Each energy had a search for lower electronic states. rev-vdW-DF2's also tested for a magnet, and the other methods have spin only where it found one. Free molecules and solids were relaxed in rev-vdW-DF2 too, in cells and meshes of their own, and each method has one cutoff for them and the slab. Atoms count as bonded within 1.22 times the sum of their covalent radii plus 0.1 Å, and hollows of different stacking aren't told apart. Wavenumbers are with the slab held still, so by the reduced mass the stretch of a bond to one of its atoms is too low, by up to about half where that atom is much the lighter.", "search": "The learned potential PET-MAD relaxed 112 starts, which were made by docking it at random sites. It then tried 96 changes to the lowest. Another learned potential relaxed 144 more starts. DFT relaxed 5 of the proposed structures. Its state came from none of those searches' starts, but from a second search or a saddle's descent.", "known_errors": ["Against 9 binding energies of H, O and small molecules on Ru, Rh and Ir, derived from measurements, the mean absolute error was 0.33 eV (29% of the mean size) in rev-vdW-DF2, 0.49 (43%) in r²SCAN+rVV10, 0.33 (29%) in optB88-vdW and 0.29 (25%) in RPBE. In rev-vdW-DF2, all of them were too strong. RPBE's error is mostly that of NH₃ and two alkanes, which it binds too weakly or not at all. In rev-vdW-DF2, 7 differences between them of over 0.2 eV (0.61 on average) were 25% off, and 100% had the right sign. So rev-vdW-DF2 missed our pass mark (0.2 eV and 25%, with differences under 50% off and 85% right in sign). Trends between faces are barely tested. No measured case had a halogen, a precursor or a large ligand, or was on Mo or a compound.", "In all 26 whole reactions that were checked against tabulated enthalpies (of metal halides, carbonyls and RuO₄), all four methods put the way from the gaseous precursor to the film too far uphill, by a mean 1.6 to 1.9 eV a molecule (47% to 57% of the mean size). Their spread doesn't show this error, and how it's shared among the steps is unknown.", "A random 75 early fragments were searched again, about three times as hard and from another seed. In rev-vdW-DF2 that found a state over 0.1 eV lower (3% of a mean formation energy) in 6 of them, by at most 0.8 eV. The larger ones among them had had about 50 to 65 starts on PET-MAD, where later ones have 112."], "first_starts_that_became_something_else_on_PET-MAD": {"Ru(cyclo[CH2CHCHCHCHCH])(CO)2* + CO*": 33, "Ru(cyclo[CH2CHCHCHCHCH])(CO)* + 2 CO*": 3, "Ru(cyclo[CCHCHCH2CHCH])(CO)3* + H*": 2, "Ru(cyclo[CCHCH2CHCHCH])(CO)3* + H*": 2, "others": 3}, "formation_energy_eV": {"reaction": "Ru(solid) + 9 CH4(g) + 3 H2O(g) → Ru(cyclo[CH2CHCHCHCHCH])(CO)3* + 17.5 H2(g)", "rev-vdW-DF2": 7.37, "r²SCAN+rVV10": 8.27, "optB88-vdW": 7.33, "RPBE": 11.21, "range": "3.88 eV, 45% of their mean size (0.94 eV without RPBE)", "signs": "agree"}, "in_rev-vdW-DF2": {"bonded": "Ru to 4 Ru; C to 1 Ru (×6); O to 1 Ru (×2); C to 2 Ru", "bonds_to_the_slab_Å": {"Ru1–Ru(s)": [2.66, 2.68, 2.81, 2.89], "C2–Ru(s)": [2.15], "C4–Ru(s)": [2.31], "C6–Ru(s)": [2.16], "C11–Ru(s)": [2.16], "C13–Ru(s)": [2.33], "C15–Ru(s)": [1.97], "O16–Ru(s)": [2.35], "C19–Ru(s)": [2.07, 2.31], "O20–Ru(s)": [2.18]}, "own_bonds_Å": {"C2–C4": 1.46, "Ru1–C6": 2.39, "C4–C6": 1.45, "Ru1–H7": 1.91, "C6–H7": 1.16, "C6–C8": 1.52, "C8–C11": 1.51, "C2–C13": 1.46, "C11–C13": 1.43, "Ru1–C15": 2.08, "C15–O16": 1.22, "Ru1–C17": 1.89, "C17–O18": 1.15, "Ru1–C19": 1.99, "C19–O20": 1.25}, "bader_charge_e": -1.18, "bader_charges_e": {"Ru1": 0.52, "C2": -0.11, "C4": -0.12, "C6": -0.19, "C8": 0.07, "C11": -0.11, "C13": -0.13, "C15": 0.59, "O16": -1.11, "C17": 0.94, "O18": -1.1, "C19": 0.46, "O20": -1.08}, "work_function_eV": {"clean": 5.2, "with_it": 4.93}, "d_band_centre_of_the_bonded_atoms_when_clean_eV": -1.38, "largest_move_of_a_slab_atom_Å": 0.15, "wavenumbers_cm-1": "39 56 85 89 96 109 138 151 157 166 233 257 287 296 315 318 341 370 398 398 441 446 453 481 520 537 550 556 570 753 777 809 820 849 889 904 932 974 1007 1066 1098 1157 1228 1238 1267 1300 1350 1368 1387 1416 1420 1550 1990 2312 2840 2941 2964 2990 3001 3027", "poses_and_their_eV_above_it_on_the_structures_mesh": [["Ru to 4 Ru; C to 1 Ru (×6); O to 1 Ru (×2); C to 2 Ru", 0.0], ["Ru to 4 Ru; C to 1 Ru (×3); C to 2 Ru (×2); H to 1 Ru; O to 2 Ru", 0.32], ["Ru to 4 Ru; C to 1 Ru; C to 2 Ru (×4); H to 1 Ru; O to 2 Ru; O to 1 Ru", 0.38]], "structure_Å": "Ru1 0.00 0.00 1.88; C2 -4.76 -0.08 1.89; H3 -5.55 0.58 2.27; C4 -3.39 0.40 2.00; H5 -3.25 1.46 2.22; C6 -2.30 -0.51 2.29; H7 -1.55 0.02 3.00; C8 -2.64 -1.89 2.84; H9 -2.75 -1.82 3.94; H10 -1.81 -2.59 2.65; C11 -3.92 -2.43 2.25; H12 -4.21 -3.42 2.61; C13 -4.99 -1.52 1.96; H14 -6.03 -1.85 2.13; C15 0.41 2.04 1.74; O16 1.08 2.94 2.22; C17 1.10 0.14 3.41; O18 1.79 0.25 4.33; C19 0.87 -1.76 1.58; O20 1.74 -2.47 2.11; Ru(s) 1.57 0.13 -0.26; Ru(s) -0.15 -1.98 -0.21; Ru(s) -0.50 1.83 0.00; Ru(s) -2.19 -0.27 0.15; Ru(s) -4.83 0.11 -0.26; Ru(s) -3.97 -2.45 0.08; Ru(s) 1.27 3.88 0.07; Ru(s) 2.48 -2.41 0.06"}, "doubts": ["Some of these results are doubtful; see the notes after them."], "notes_on_the_results": {"doubts": ["It has a ring that lies on the slab, and holds its Ru by only one carbon, so it's well on the way to splitting.", "In DFT 1 of its 5 starts didn't stay whole, and the lowest of those became Ru(cyclo[CH2CHCHCHCHCH])(CO)2* + CO*, so this minimum may be a high and short-lived one, whose energy is no guide to how strongly the face binds it."]}, "run_times": ["a search for a fragment's poses with the learned potential PET-MAD (116 atoms): 1,095 s on 16 vCPUs (AMD EPYC).", "relaxations with a learned potential, and not DFT (116 atoms): 36 s on one shared H100.", "rev-vdW-DF2 relaxation of a slab, 6 runs (96 to 116 atoms): 107 to 1,015 s each on 16 vCPUs (AMD EPYC, Intel Xeon).", "rev-vdW-DF2 single point on a slab, with a search for lower electronic states, 3 runs (96 to 116 atoms): 45 to 494 s each on 16 vCPUs (AMD EPYC, Intel Xeon).", "r²SCAN+rVV10 single point on a slab, with a search for lower electronic states, 2 runs (96 to 116 atoms): 422 to 1,098 s each on 16 vCPUs (Intel Xeon).", "optB88-vdW single point on a slab, with a search for lower electronic states, 2 runs (96 to 116 atoms): 58 to 86 s each on 16 vCPUs (AMD EPYC).", "RPBE single point on a slab, with a search for lower electronic states, 2 runs (96 to 116 atoms): 39 to 173 s each on 16 vCPUs (AMD EPYC, Intel Xeon).", "rev-vdW-DF2 force constants of an adsorbate by finite differences in the DFT code, 4 runs (116 atoms): 1,044 to 2,231 s each on 16 vCPUs (AMD EPYC, Intel Xeon)."]}